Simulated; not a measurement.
{"series": "the step the N vacancy + H₂ → 2 H on its cations, in a cell of charge +1, at the N vacancy of GaN in a stack of Al₀.₂₅Ga₀.₇₅N on GaN(0001), by its depth at interface 1, the Ga face, (0001), of GaN under Al₀.₂₅Ga₀.₇₅N", "what_changes": "its depth, and with it the local bonds and strain, which differ from site to site", "about": "These values are gathered from the members' own records, and the series may have further members that aren't given here. A pair of members is compared in the methods that have both. The methods disagree on it if two put it in opposite orders, each by more than any stated margin, and it's otherwise too close to tell if one is within that margin. Signs are counted likewise. A percentage is null where the mean size is within the margin. Agreement between methods doesn't show that they're right.", "quantities": [{"quantity": "the barrier from the start, in eV", "methods_and_checks": ["Plane-wave PAW DFT, with waves that fade out about a cutoff of 510 eV and end at 561, the one k-point (¼, ¼, ¼) and 0.01 eV of Gaussian smearing. A learned potential proposed each route, and r²SCAN and HSE06 each relaxed its ends and its elastic band, unless a member's note says otherwise. The other hybrids are single points on HSE06's path, and the other functionals on r²SCAN's. Each member has its own lowest route, so the partner atoms can differ, as well as what the series changes. A route has a start and an end. Each is this route's own local minimum, with the reactants or the products side by side, and their lowest form can lie well under it. Against 10 measured activation energies of H₂'s reaction with dangling bonds and of the H's loss, with zero-point terms, HSE06 was 0.35 eV off on average (16% of their size). That missed our marks, but beat predicting no change between like cases. The others' mean misses were: HISS 0.36 eV (17%), r²SCAN 0.39 eV (18%). At the Si and Ge of a channel, its barriers counted from H₂ in the gas were on average 0.33 eV too low (21%), and its energies to free an H atom 0.48 eV too high (18%). Some of the measured barriers count from H₂ dissolved in the oxide, which could move that first error by 0.1 eV (6%) either way. Those are all in Si, SiGe, SiC or SiO₂, and no other material's, passivant's or step's energy was checked."], "members": [{"member": "at a depth of 1.6 Å (N133, which was bonded to four Ga)", "HSE06": 0.17, "HISS": 0.17, "r²SCAN": 0.12}, {"member": "at a depth of 4.2 Å (N97, which was bonded to four Ga)", "note": "The two paths differ in whether Ga81–H321 changes, so some of the functionals' spread may come from that.", "HSE06": 0.18, "HISS": 0.18, "r²SCAN": 0.12}, {"member": "at a depth of 6.8 Å (N69, which was bonded to four Ga)", "note": "The two paths differ in whether Ga53–H321 changes, so some of the functionals' spread may come from that.", "HSE06": 0.17, "HISS": 0.18, "r²SCAN": 0.12}], "agreement": {"margin": 0.05, "all methods": {"on_each_member's_sign": {"agree": 3, "disagree": 0}, "on_each_pair's_order": {"agree": 0, "disagree": 0, "too_close_to_tell": 3}}, "HISS against HSE06": {"on_each_member's_sign": {"agree": 3, "disagree": 0}, "on_each_pair's_order": {"agree": 0, "disagree": 0, "too_close_to_tell": 3}, "mean_difference": 0.00333, "mean_absolute_difference_as_percent_of_the_mean_size": 1.9, "mean_absolute_difference_in_changes_between_members_as_percent_of_their_mean_size": null}, "r²SCAN against HSE06": {"on_each_member's_sign": {"agree": 3, "disagree": 0}, "on_each_pair's_order": {"agree": 0, "disagree": 0, "too_close_to_tell": 3}, "mean_difference": -0.0533, "mean_absolute_difference_as_percent_of_the_mean_size": 30.8, "mean_absolute_difference_in_changes_between_members_as_percent_of_their_mean_size": null}}}, {"quantity": "the reverse barrier, in eV", "methods_and_checks": ["Plane-wave PAW DFT, with waves that fade out about a cutoff of 510 eV and end at 561, the one k-point (¼, ¼, ¼) and 0.01 eV of Gaussian smearing. A learned potential proposed each route, and r²SCAN and HSE06 each relaxed its ends and its elastic band, unless a member's note says otherwise. The other hybrids are single points on HSE06's path, and the other functionals on r²SCAN's. Each member has its own lowest route, so the partner atoms can differ, as well as what the series changes. A route has a start and an end. Each is this route's own local minimum, with the reactants or the products side by side, and their lowest form can lie well under it. Against 10 measured activation energies of H₂'s reaction with dangling bonds and of the H's loss, with zero-point terms, HSE06 was 0.35 eV off on average (16% of their size). That missed our marks, but beat predicting no change between like cases. The others' mean misses were: HISS 0.36 eV (17%), r²SCAN 0.39 eV (18%). At the Si and Ge of a channel, its barriers counted from H₂ in the gas were on average 0.33 eV too low (21%), and its energies to free an H atom 0.48 eV too high (18%). Some of the measured barriers count from H₂ dissolved in the oxide, which could move that first error by 0.1 eV (6%) either way. Those are all in Si, SiGe, SiC or SiO₂, and no other material's, passivant's or step's energy was checked."], "members": [{"member": "at a depth of 1.6 Å (N133, which was bonded to four Ga)", "HSE06": 1.97, "HISS": 2.2, "r²SCAN": 1.97}, {"member": "at a depth of 4.2 Å (N97, which was bonded to four Ga)", "note": "The two paths differ in whether Ga81–H321 changes, so some of the functionals' spread may come from that.", "HSE06": 1.92, "HISS": 2.16, "r²SCAN": 1.92}, {"member": "at a depth of 6.8 Å (N69, which was bonded to four Ga)", "note": "The two paths differ in whether Ga53–H321 changes, so some of the functionals' spread may come from that.", "HSE06": 1.92, "HISS": 2.16, "r²SCAN": 1.92}], "agreement": {"margin": 0.05, "all methods": {"on_each_member's_sign": {"agree": 3, "disagree": 0}, "on_each_pair's_order": {"agree": 0, "disagree": 0, "too_close_to_tell": 3}}, "HISS against HSE06": {"on_each_member's_sign": {"agree": 3, "disagree": 0}, "on_each_pair's_order": {"agree": 0, "disagree": 0, "too_close_to_tell": 3}, "mean_difference": 0.237, "mean_absolute_difference_as_percent_of_the_mean_size": 12.2, "mean_absolute_difference_in_changes_between_members_as_percent_of_their_mean_size": null}, "r²SCAN against HSE06": {"on_each_member's_sign": {"agree": 3, "disagree": 0}, "on_each_pair's_order": {"agree": 0, "disagree": 0, "too_close_to_tell": 3}, "mean_difference": 0.0, "mean_absolute_difference_as_percent_of_the_mean_size": 0.0, "mean_absolute_difference_in_changes_between_members_as_percent_of_their_mean_size": null}}}, {"quantity": "the reaction energy, in eV", "methods_and_checks": ["Plane-wave PAW DFT, with waves that fade out about a cutoff of 510 eV and end at 561, the one k-point (¼, ¼, ¼) and 0.01 eV of Gaussian smearing. A learned potential proposed each route, and r²SCAN and HSE06 each relaxed its ends and its elastic band, unless a member's note says otherwise. The other hybrids are single points on HSE06's path, and the other functionals on r²SCAN's. Each member has its own lowest route, so the partner atoms can differ, as well as what the series changes. A route has a start and an end. Each is this route's own local minimum, with the reactants or the products side by side, and their lowest form can lie well under it. Against 10 measured activation energies of H₂'s reaction with dangling bonds and of the H's loss, with zero-point terms, HSE06 was 0.35 eV off on average (16% of their size). That missed our marks, but beat predicting no change between like cases. The others' mean misses were: HISS 0.36 eV (17%), r²SCAN 0.39 eV (18%). At the Si and Ge of a channel, its barriers counted from H₂ in the gas were on average 0.33 eV too low (21%), and its energies to free an H atom 0.48 eV too high (18%). Some of the measured barriers count from H₂ dissolved in the oxide, which could move that first error by 0.1 eV (6%) either way. Those are all in Si, SiGe, SiC or SiO₂, and no other material's, passivant's or step's energy was checked."], "members": [{"member": "at a depth of 1.6 Å (N133, which was bonded to four Ga)", "HSE06": -1.8, "HISS": -2.02, "r²SCAN": -1.85}, {"member": "at a depth of 4.2 Å (N97, which was bonded to four Ga)", "note": "The two paths differ in whether Ga81–H321 changes, so some of the functionals' spread may come from that.", "HSE06": -1.74, "HISS": -1.98, "r²SCAN": -1.8}, {"member": "at a depth of 6.8 Å (N69, which was bonded to four Ga)", "note": "The two paths differ in whether Ga53–H321 changes, so some of the functionals' spread may come from that.", "HSE06": -1.74, "HISS": -1.98, "r²SCAN": -1.8}], "agreement": {"margin": 0.05, "all methods": {"on_each_member's_sign": {"agree": 3, "disagree": 0}, "on_each_pair's_order": {"agree": 0, "disagree": 0, "too_close_to_tell": 3}}, "HISS against HSE06": {"on_each_member's_sign": {"agree": 3, "disagree": 0}, "on_each_pair's_order": {"agree": 0, "disagree": 0, "too_close_to_tell": 3}, "mean_difference": -0.233, "mean_absolute_difference_as_percent_of_the_mean_size": 13.3, "mean_absolute_difference_in_changes_between_members_as_percent_of_their_mean_size": null}, "r²SCAN against HSE06": {"on_each_member's_sign": {"agree": 3, "disagree": 0}, "on_each_pair's_order": {"agree": 0, "disagree": 0, "too_close_to_tell": 3}, "mean_difference": -0.0567, "mean_absolute_difference_as_percent_of_the_mean_size": 3.2, "mean_absolute_difference_in_changes_between_members_as_percent_of_their_mean_size": null}}}]}